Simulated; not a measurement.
{"formula": "Ag2ZnSnCl6", "space_group": "R3", "property": "Mössbauer parameters", "of": {"nucleus": "119Sn"}, "method": {"name": "r²SCAN", "program": "dft", "known_error": "In our tests its isomer shifts missed 27 measured ones by 0.12 mm/s on average, and its splittings were typically a quarter off, and too large for tin(II)."}, "notes": ["The parameters are for atoms at rest. Velocities are for the γ ray of 23.87 keV. The splitting has the sign of eQVzz, for the excited level's tabulated quadrupole moment Q of −132 mb (Stone, IAEA, INDC(NDS)-0833, 2021).", "The isomer shift is against CaSnO₃ or SnO₂, from the density at the nucleus by a straight line that is fitted to the measured shifts of 27 sites. How well it ranks similar crystals hasn't been tested.", "Spin–orbit coupling is left out, which can move the gradients at and beside Sn. In our tests it moved some heavy elements' by next to nothing, and Bi's in Bi₂Se₃ by over half.", "The remaining notes are on the crystal's structure and ground state.", "r²SCAN puts Cu's and Ag's filled d levels too high, so such a compound's gap is typically 1 to 2 eV too narrow, and can close."], "values": {"sites": {"Sn": {"isomer_shift_mm_per_s": 4.34, "quadrupole_splitting_mm_per_s": -0.06, "Vzz_1e21_V_per_m2": 0.68, "asymmetry": 0, "Vzz_axis": "along c"}}}, "structure": {"cell": {"a": 6.77, "c": 18.294}, "sites": [["Ag", "3a", 0, 0, 0], ["Ag", "3a", 0, 0, 0.4845], ["Zn", "3a", 0, 0, 0.6924], ["Sn", "3a", 0, 0, 0.1976], ["Cl", "9b", 0.0196, 0.37, 0.4281], ["Cl", "9b", 0.0432, 0.6693, 0.2718]], "relaxed_in": "r²SCAN", "starting_structure": "a calculated one from the Alexandria database"}, "ground_state": {"method": "r²SCAN", "program": "dft", "energy_above_hull_meV_per_atom": 53, "magnetic_order": "none"}, "notes_on_the_results": {"notes": ["By Löwdin's projections, Sn's valence shell holds 1.96 s and 1.29 p electrons, of which the p orbital along the axis of Vzz holds 0.43 electrons, and the two across it 0.43 each on average. These counts move charge from anions to cations, so they compare only between sites with like neighbours, and to about 0.03 electron. In our tests an imbalance of under 0.2 electron followed the gradient poorly. In a few test crystals an s electron was worth about +3.6 mm/s of shift, and a p electron −0.4."]}, "run_times": {"this_property": ["r²SCAN single point with electric field gradients (10 atoms, 196 k-points): 21 s on 4 vCPUs (Intel Xeon).", "r²SCAN single point (10 atoms, 196 k-points): 30 s on 4 vCPUs (Intel Xeon).", "Together these used 3.4 vCPU-minutes."]}}